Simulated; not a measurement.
{"formula": "Ni2IrGa3", "space_group": "P4/mmm", "property": "Bader charges", "method": {"name": "r²SCAN, with Bader's analysis of the density", "program": "our DFT code", "known_error": "In our tests on over 100 crystals, our DFT code's and VASP's mean charges of an element differed by 0.01 e in the median, and by about 0.3 e at most, in perchlorates, where our DFT code's match a calculation with all the electrons."}, "notes": ["Sites are numbered by element in the order of the structure's list, and are given only where an element's atoms differ by 0.05 e or more.", "A Bader charge is not an oxidation state: in a salt it's usually smaller, and in an alloy it also counts how the atoms share the space.", "Our own script averages the atoms' charges, and gives any maximum of the density on a bond between two like atoms of a non-metal or metalloid to those atoms.", "Electrons between the atoms, as in an electride, count as an atom's unless the density has a maximum there.", "The values leave out spin–orbit coupling."], "structure": {"cell": {"a": 2.939, "c": 8.737}, "sites": [["Ni", "2g", 0, 0, 0.3392], ["Ir", "1a", 0, 0, 0], ["Ga", "1d", 0.5, 0.5, 0.5], ["Ga", "2h", 0.5, 0.5, 0.1816]], "relaxed_in": "r²SCAN", "starting_structure": "a calculated one from the Alexandria database"}, "values": {"mean_charges_e": {"Ni": -0.33, "Ir": -0.94, "Ga": 0.53}, "charges_of_unlike_sites_e": {"Ga1": 0.34, "Ga2": 0.63}, "mean_basin_volumes_Å3": {"Ni": 12.1, "Ir": 17.9, "Ga": 11.2}}, "ground_state": {"method": "r²SCAN", "program": "our DFT code", "energy_above_hull_meV_per_atom": 56, "magnetic_order": "none"}, "run_times": {"this_property": ["Our DFT code, r²SCAN single point with Bader charges (6 atoms, 1,152 k-points): 20 s on 4 vCPUs (AMD EPYC)."]}}